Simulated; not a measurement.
{"material": "amorphous SiO₂/largely crystalline HfO₂ with an oxide layer of 75% Ti and 25% Sn", "family": "dipole layers between amorphous silica and largely crystalline hafnia", "design": {"dopant": "Sn", "codopant": "Ti", "share": 75}, "added_cations_1e14_per_cm2": {"Sn": 1.81, "Ti": 5.44}, "method": "Learned potentials made this structure. NEP89 quenched the two films, and PET-MAD relaxed them, and then, with every mass set to 25 u, melted the middle of the stack at 5000 K, held it at 3200 K for 4.5 ps, cooled it to 1400 K in 9 ps and then to 100 K, and relaxed it. r²SCAN at 500 eV (PAW, Γ point, dipole correction) then relaxed it for up to 12 steps, towards 0.12 eV/Å. Atoms tagged 0 stayed where the potentials put them, and those tagged 2 moved as one body. The undoped stacks' and crystalline oxides' values were calculated beforehand in the DFT code, with the same PAW files. A threshold shift is the vacuum step of a blank, which is the same stack with a layer of HfO₂, less this stack's.", "check_against_measurements": "This method missed its check: for six elements, differences between mean shifts were 0.32 V off, where 0.25 was allowed and predicting no change gives 0.44. That supports a large change's direction, and not its size. The other quantities are unchecked. No measured shift was compared for Sn. Measured with Ti alone, in other stacks: about +0.25 V for 1 nm of its oxide (Maeng et al., Applied Physics Letters 96, 082905, 2010).", "limits": "There is no silicon channel, gate metal or fixed charge, and the layer was put at the interface by hand. The potentials have no explicit long-range electrostatics. PET-MAD's energies favour large dipoles more than r²SCAN's do, so it probably exaggerates differences between layers. The slab's free faces can set its gap. The melt's height is fixed by an assumed volume for each oxide, which the added thickness mostly repeats.", "note": "This is one small glass. Its step scatters from glass to glass by 0.6 to 1.2 V, depending on the layer, so only the mean of many is a prediction. A state's shares are as the DFT code divides it among the atoms, and another division would give other shares.", "zero_of_the_shifts": "The blank only adds HfO₂ to HfO₂, which should shift nothing, yet its vacuum step lies 0.26 ± 0.05 V from that of the stack with no layer, for an unknown cause. So the zero of these shifts is unsure by about that much, and those from the blank were mostly more negative than the measured ones. This layer's mean shift is negative from the blank and positive from the stack with no layer, so the calculation doesn't show which way it moves a threshold.", "threshold_shift_of_all_cells_V": {"mean": -0.15, "standard_error": 0.065, "cells": 123, "mean_from_the_stack_with_no_layer": 0.126}, "r2SCAN": {"vacuum_step_hafnia_less_silica_eV": -1.078, "slab_gap_eV": 3.516, "highest_filled_state_shares": {"O": 0.94, "Si": 0.0, "Hf": 0.04, "Sn": 0.0, "Ti": 0.01}, "lowest_empty_state_shares": {"O": 0.43, "Si": 0.04, "Hf": 0.0, "Sn": 0.26, "Ti": 0.27}, "threshold_shift_V": -0.776, "largest_force_left_eV_per_angstrom": 0.093, "dopants": {"Sn": {"effective_coordination_number": 4.48, "oxygen_bond_angstrom": 1.97, "share_of_its_oxygens_on_Si": 0.44, "share_of_its_oxygens_on_Hf": 0.44}, "Ti": {"effective_coordination_number": 4.53, "oxygen_bond_angstrom": 1.875, "share_of_its_oxygens_on_Si": 0.35, "share_of_its_oxygens_on_Hf": 0.65}}, "Si_O_Si_bridges": 39, "oxygens_on_one_Si": 18, "O_O_bonds": 0}, "structure_from_the_learned_potentials": {"cell_angstrom": [10.5, 10.5, 29.0], "elements": "O O O O O O O O O O Si O O Si O Si O Si Si Si O O Si O Si Si O O O O O O O O O Si Si Si Si O O O O Si Si Si Si O O O O O O Si O Si Si Si O Si Si O O O Si O O O O O O O Hf O O Hf O O O Hf Hf O Hf O Hf Hf Hf Hf O Hf O O Hf O O O Hf Hf Hf O O O O O O O O O O O O Hf Hf O Hf Hf O O O Hf O O Hf O O O O O Hf O O O O O O Hf O O Hf O O O O Hf O O O Sn Sn O O Ti O Ti Ti O O O O O O O Ti O Ti O O Ti", "tags": "000000101001100110010111001110000001011111110011010100101011101010111111111211222211112211212122112222211112221211221211111121212122122122112222111111111111111111111111", "positions_angstrom": [[5.554, 1.892, 6.188], [6.562, 4.452, 5.679], [10.26, 9.547, 7.625], [0.335, 1.472, 8.744], [4.855, 10.169, 7.552], [3.696, 0.195, 5.211], [9.331, 4.908, 12.325], [0.95, 10.071, 5.298], [2.706, 8.505, 9.891], [6.982, 8.707, 7.653], [5.445, 3.518, 6.482], [0.034, 9.421, 17.521], [4.967, 1.4, 10.988], [2.313, 3.588, 6.115], [0.058, 5.784, 7.891], [3.469, 7.162, 9.423], [3.295, 9.124, 14.551], [0.138, 5.9, 6.276], [1.889, 1.726, 8.348], [4.449, 10.168, 14.107], [4.656, 7.613, 8.457], [6.24, 5.445, 10.169], [2.99, 7.942, 15.605], [8.082, 3.764, 9.486], [2.177, 0.62, 5.672], [10.296, 10.442, 8.954], [3.04, 6.551, 18.286], [1.402, 8.513, 12.275], [5.851, 4.91, 14.978], [8.821, 9.131, 5.594], [3.919, 3.954, 6.024], [5.776, 3.847, 8.072], [0.394, 7.495, 5.926], [2.238, 0.575, 7.28], [6.264, 9.827, 5.412], [5.595, 10.452, 11.294], [7.304, 8.705, 6.04], [3.686, 2.352, 10.837], [0.925, 5.812, 9.237], [10.314, 7.05, 13.677], [8.801, 0.041, 9.581], [5.207, 5.646, 12.715], [3.949, 6.494, 10.783], [4.951, 5.307, 11.168], [7.601, 5.665, 6.122], [6.919, 4.729, 8.876], [0.116, 8.665, 13.269], [5.844, 10.108, 15.006], [7.612, 5.646, 7.744], [2.456, 6.094, 8.738], [9.173, 5.46, 5.675], [10.029, 3.842, 18.05], [2.057, 3.175, 7.663], [10.387, 9.056, 6.082], [0.61, 9.822, 10.191], [5.102, 0.3, 6.068], [5.255, 6.211, 14.237], [5.566, 8.991, 8.418], [0.664, 4.426, 10.026], [1.302, 8.45, 10.671], [4.742, 2.518, 14.786], [7.103, 7.134, 5.585], [3.879, 1.154, 14.421], [1.957, 2.213, 5.249], [10.466, 5.424, 13.338], [1.336, 4.87, 5.766], [5.668, 9.496, 9.968], [6.287, 7.452, 14.354], [4.253, 3.876, 10.875], [0.523, 7.09, 10.196], [2.946, 1.76, 9.533], [7.101, 0.23, 11.804], [4.796, 2.654, 18.5], [3.094, 3.808, 18.208], [8.278, 6.601, 20.087], [1.319, 7.067, 22.256], [6.207, 8.294, 17.131], [1.275, 4.22, 19.843], [8.318, 5.702, 23.732], [10.069, 4.402, 23.361], [4.821, 1.818, 22.259], [4.821, 5.699, 23.728], [10.044, 5.451, 19.623], [8.341, 9.531, 19.569], [10.146, 2.928, 15.844], [7.074, 1.372, 15.916], [6.567, 9.651, 23.358], [6.572, 4.406, 23.359], [7.886, 10.122, 16.481], [6.684, 0.069, 19.661], [6.567, 8.178, 21.966], [3.156, 1.361, 18.243], [1.318, 1.816, 22.26], [10.418, 6.597, 17.914], [1.318, 8.507, 23.781], [8.317, 0.449, 23.736], [4.773, 7.676, 18.325], [10.046, 0.042, 19.429], [10.067, 9.653, 23.359], [3.07, 2.928, 21.975], [10.069, 2.928, 21.973], [8.316, 8.508, 23.778], [4.822, 3.258, 23.785], [1.481, 7.41, 15.976], [1.511, 9.436, 19.533], [4.818, 4.149, 19.99], [6.242, 2.192, 14.252], [4.815, 0.449, 23.731], [10.069, 8.178, 21.969], [3.069, 8.18, 21.969], [3.319, 8.619, 17.098], [8.318, 7.066, 22.254], [3.059, 5.213, 19.749], [8.256, 1.552, 20.113], [4.818, 7.067, 22.254], [3.07, 4.402, 23.361], [1.264, 1.493, 19.994], [1.32, 5.698, 23.729], [9.6, 1.346, 18.002], [6.633, 5.308, 19.78], [5.81, 5.923, 17.972], [3.892, 6.69, 15.044], [1.448, 7.872, 18.212], [9.171, 1.25, 15.242], [8.32, 3.259, 23.786], [5.159, 2.666, 16.394], [10.066, 5.65, 21.773], [3.698, 3.647, 14.293], [8.319, 1.816, 22.261], [4.88, 1.44, 20.167], [1.318, 3.256, 23.789], [3.061, 0.4, 21.774], [8.468, 4.126, 19.989], [3.069, 5.651, 21.775], [10.064, 0.4, 21.776], [3.134, 0.123, 19.729], [4.818, 8.507, 23.782], [6.566, 0.401, 21.775], [9.905, 6.702, 15.947], [4.915, 6.772, 20.17], [1.316, 0.448, 23.733], [6.57, 5.651, 21.771], [6.572, 2.929, 21.972], [3.067, 9.654, 23.359], [1.257, 2.397, 16.777], [0.762, 2.682, 14.186], [2.553, 2.271, 11.98], [6.776, 4.744, 16.629], [9.514, 3.685, 10.79], [4.761, 9.829, 12.542], [0.382, 9.576, 14.571], [1.563, 2.762, 18.496], [6.714, 3.686, 18.407], [8.49, 2.811, 18.644], [6.955, 8.635, 15.615], [9.524, 1.916, 11.586], [8.878, 8.329, 15.403], [10.145, 4.918, 14.911], [1.457, 5.014, 12.909], [8.056, 3.13, 16.449], [1.24, 6.808, 20.096], [4.842, 9.446, 19.421], [8.823, 0.251, 11.398], [9.421, 9.321, 12.406], [2.151, 3.349, 13.375], [8.218, 6.018, 16.555], [6.484, 1.199, 18.011], [9.698, 10.022, 15.97]]}, "structure_after_r2SCAN": {"cell_angstrom": [10.5, 10.5, 29.0], "elements": "O O O O O O O O O O Si O O Si O Si O Si Si Si O O Si O Si Si O O O O O O O O O Si Si Si Si O O O O Si Si Si Si O O O O O O Si O Si Si Si O Si Si O O O Si O O O O O O O Hf O O Hf O O O Hf Hf O Hf O Hf Hf Hf Hf O Hf O O Hf O O O Hf Hf Hf O O O O O O O O O O O O Hf Hf O Hf Hf O O O Hf O O Hf O O O O O Hf O O O O O O Hf O O Hf O O O O Hf O O O Sn Sn O O Ti O Ti Ti O O O O O O O Ti O Ti O O Ti", "tags": "000000101001100110010111001110000001011111110011010100101011101010111111111211222211112211212122112222211112221211221211111121212122122122112222111111111111111111111111", "positions_angstrom": [[5.554, 1.892, 6.188], [6.562, 4.452, 5.679], [10.26, 9.547, 7.625], [0.335, 1.472, 8.744], [4.855, 10.169, 7.552], [3.696, 0.195, 5.211], [9.45, 4.713, 12.341], [0.95, 10.071, 5.298], [2.701, 8.473, 9.859], [6.982, 8.707, 7.653], [5.445, 3.518, 6.482], [0.246, 8.846, 17.556], [5.115, 1.332, 10.906], [2.313, 3.588, 6.115], [0.058, 5.784, 7.891], [3.476, 7.129, 9.416], [3.529, 8.735, 14.548], [0.138, 5.9, 6.276], [1.889, 1.726, 8.348], [4.609, 9.868, 14.129], [4.656, 7.613, 8.457], [6.233, 5.443, 10.154], [3.224, 7.56, 15.615], [8.079, 3.754, 9.494], [2.177, 0.62, 5.672], [10.296, 10.442, 8.954], [3.333, 6.019, 18.212], [1.483, 8.415, 12.256], [6.169, 4.596, 14.808], [8.821, 9.131, 5.594], [3.919, 3.954, 6.024], [5.776, 3.847, 8.072], [0.394, 7.495, 5.926], [2.238, 0.575, 7.28], [6.264, 9.827, 5.412], [5.697, 10.38, 11.295], [7.304, 8.705, 6.04], [3.798, 2.24, 10.782], [0.935, 5.773, 9.229], [10.508, 6.798, 13.654], [8.81, 0.002, 9.598], [5.168, 5.396, 12.677], [3.95, 6.443, 10.776], [4.929, 5.221, 11.111], [7.601, 5.665, 6.122], [6.919, 4.729, 8.876], [0.232, 8.443, 13.304], [6.046, 9.753, 14.95], [7.612, 5.646, 7.744], [2.466, 6.054, 8.732], [9.173, 5.46, 5.675], [10.089, 3.38, 17.92], [2.057, 3.175, 7.663], [10.387, 9.056, 6.082], [0.591, 9.79, 10.209], [5.102, 0.3, 6.068], [5.466, 5.897, 14.181], [5.566, 8.991, 8.418], [0.664, 4.369, 9.987], [1.31, 8.407, 10.659], [4.909, 2.167, 14.795], [7.103, 7.134, 5.585], [4.014, 0.8, 14.601], [1.957, 2.213, 5.249], [10.636, 5.177, 13.321], [1.336, 4.87, 5.766], [5.726, 9.438, 9.968], [6.488, 7.152, 14.178], [4.256, 3.794, 10.743], [0.527, 7.05, 10.186], [2.963, 1.697, 9.517], [7.212, 0.084, 11.82], [5.168, 2.151, 18.482], [3.478, 3.28, 18.112], [8.603, 5.998, 20.003], [1.647, 6.41, 22.187], [6.413, 7.786, 16.982], [1.58, 3.584, 19.656], [8.646, 5.045, 23.663], [10.397, 3.746, 23.292], [5.149, 1.161, 22.19], [5.149, 5.042, 23.659], [10.326, 4.82, 19.536], [8.62, 8.947, 19.471], [10.345, 2.55, 15.789], [7.299, 0.976, 15.77], [6.895, 8.994, 23.289], [6.9, 3.749, 23.29], [8.052, 9.735, 16.434], [7.0, -0.484, 19.577], [6.895, 7.522, 21.897], [3.513, 0.83, 18.166], [1.646, 1.16, 22.192], [10.69, 6.04, 17.882], [1.646, 7.85, 23.712], [8.645, -0.208, 23.667], [5.049, 7.141, 18.245], [10.32, -0.521, 19.369], [10.395, 8.996, 23.29], [3.398, 2.271, 21.906], [10.397, 2.272, 21.904], [8.644, 7.851, 23.709], [5.15, 2.602, 23.717], [1.729, 6.991, 15.958], [1.844, 8.841, 19.516], [5.144, 3.588, 19.951], [6.352, 1.804, 14.149], [5.143, -0.208, 23.662], [10.397, 7.521, 21.9], [3.397, 7.523, 21.9], [3.554, 8.182, 17.129], [8.646, 6.41, 22.185], [3.352, 4.648, 19.653], [8.619, 0.929, 20.049], [5.146, 6.41, 22.186], [3.398, 3.746, 23.292], [1.609, 0.878, 19.906], [1.648, 5.041, 23.66], [9.868, 0.763, 17.876], [6.94, 4.788, 19.7], [6.053, 5.396, 17.891], [4.176, 6.322, 15.123], [1.721, 7.31, 18.196], [9.38, 0.852, 15.191], [8.648, 2.603, 23.717], [5.483, 2.343, 16.359], [10.394, 4.993, 21.705], [3.868, 3.322, 14.379], [8.647, 1.159, 22.192], [5.199, 0.859, 20.099], [1.646, 2.599, 23.72], [3.389, -0.256, 21.706], [8.749, 3.49, 19.999], [3.397, 4.995, 21.706], [10.392, -0.257, 21.707], [3.453, -0.458, 19.647], [5.146, 7.85, 23.713], [6.894, -0.256, 21.706], [10.098, 6.337, 15.964], [5.238, 6.204, 20.09], [1.644, -0.209, 23.664], [6.898, 4.994, 21.702], [6.9, 2.272, 21.903], [3.395, 8.997, 23.29], [1.474, 1.975, 16.724], [0.954, 2.346, 14.137], [2.784, 2.041, 12.012], [6.997, 4.296, 16.501], [9.541, 3.567, 10.75], [4.841, 9.748, 12.523], [0.568, 9.238, 14.668], [2.011, 2.136, 18.399], [7.042, 3.234, 18.317], [8.72, 2.26, 18.591], [7.176, 8.244, 15.503], [9.606, 1.795, 11.549], [9.076, 7.962, 15.417], [10.376, 4.604, 14.877], [1.614, 4.736, 12.863], [8.258, 2.738, 16.236], [1.568, 6.147, 20.032], [5.182, 8.894, 19.35], [8.941, 0.097, 11.43], [9.518, 9.162, 12.504], [2.334, 3.102, 13.391], [8.424, 5.602, 16.495], [6.84, 0.788, 17.977], [9.892, 9.668, 16.075]]}, "run_times": ["melt and quench of 2 cells with the learned potential PET-MAD, 64 runs (168 atoms): 2,200 to 5,316 s each on 4 vCPUs (AMD EPYC, Intel Xeon).", "r²SCAN relaxation, 128 runs (168 atoms): 105 to 1,274 s each on 16 vCPUs (AMD EPYC, Intel Xeon).", "HSE06 single point, 4 runs (168 atoms): 670 to 1,073 s each on 16 vCPUs (AMD EPYC, Intel Xeon)."]}